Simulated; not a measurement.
{"material": "amorphous Hf₅₃Al₃₆Sr₁₁ oxide", "family": "amorphous high-κ oxides", "design": {"base": "Hf", "second": "Al", "second_percent": 36, "third": "Sr", "third_percent": 11, "fourth": null, "fourth_percent": 0, "nitrogen": 0}, "nominal_atomic_percent": {"Al": 13.28, "Hf": 19.56, "O": 63.1, "Sr": 4.06}, "method": "One cell of this glass, which learned potentials quenched from the melt and DFT then relaxed. One cell's values scatter about the glass's. Springs kept the hot anions from pairing. So fast a quench leaves more disorder than a real glass has, and the composition may really crystallise or unmix. VASP then calculated the cells in r²SCAN+rVV10 at one k-point, without spin. A cell counts as relaxed if no force is over 0.15 eV/Å. A learned potential proposes how the ions follow a strain or a field, and directions in which it slides are pinned. That can leave one cell's modulus a fifth too high. The moduli are Voigt's averages, an upper bound. Neighbours are counted within 1.32 times the cation's usual distance to its three nearest anions, and their means are over the cations. The mean bond length averages each kind of bond's median. The formation energy is from the elements' crystals and molecules, whose runs had their own cutoff and k-meshes, with no correction. The electrons' responses are plain r²SCAN's. The spectrum is of independent electrons on a finer mesh, with the empty bands raised by HSE06's shift. Tauc's line is fitted where α is 30,000 to 200,000 per cm, and no gap is given where it ends well below the cells' lowest transitions. The index is at 633 nm, from ε∞ in a finite field, with that spectrum's dispersion.", "check_against_measurements": {"summary": "Against measurements on dense films and bulk glasses of oxides and oxynitrides, this method's mean error, and its root-mean-square error in a change, were: density 1% low and 5% (45 cases); Young's modulus 18% low and 21% (29 cases); index 1% high and 3% (34 cases); dielectric constant κ 3% low and 37% (76 cases); Tauc gap 13% low and 23% (31 cases, and 1 with no value). Over amorphous materials of all sorts, they were 1% high and 2% for 50 bond lengths, and 1% high and 13% for 53 coordination numbers. No formation energy or thermal conductivity was compared.", "properties": {"density": {"bar": "met", "least_change_taken_as_resolved": "12%"}, "Young's modulus": {"bar": "missed, with an error in a change of 21% (23% among films), against a bar of 11% and 64% for predicting no change", "least_change_taken_as_resolved": "26%"}, "refractive index": {"bar": "missed, with an error in a change of 4.1% among films, against a bar of 3.5% and 19% for predicting no change", "least_change_taken_as_resolved": "7%"}, "dielectric constant κ": {"bar": "missed, with an error in a change of 37% (45% among films), against a bar of 15% and 90% for predicting no change", "least_change_taken_as_resolved": "57%"}, "Tauc gap": {"bar": "missed, with an error in a change of 23%, against a bar of 9% and 39% for predicting no change", "least_change_taken_as_resolved": "26%"}, "mean bond length": {"bar": "missed, with an error in a change of 2.7% among films, against a bar of 2% and 22% for predicting no change", "least_change_taken_as_resolved": "4%"}, "mean coordination number": {"bar": "missed, with an error in a change of 13% (15% among films), against a bar of 10% and 69% for predicting no change", "least_change_taken_as_resolved": "17%"}}}, "atoms_in_the_cell": {"Al": 14, "Hf": 20, "O": 65, "Sr": 4}, "density_g_per_cm3": 6.85, "youngs_modulus_gpa": 127.887, "mean_coordination": 5.711, "mean_bond_length_angstrom": 2.083, "formation_energy_ev_per_atom": -3.505, "static_dielectric_constant": 13.943, "refractive_index": 1.904, "tauc_gap_ev": 5.642, "bulk_modulus_gpa": 95.861, "shear_modulus_gpa": 50.048, "electronic_dielectric_constant": 3.535, "hse06_gap_between_levels_at_gamma_ev": 5.306, "failures": [], "structure_from_the_learned_potential": {"cubic_cell_side_angstrom": 10.929, "positions_angstrom": {"Al": [[6.477, 8.828, 7.85], [9.17, 9.715, 7.736], [2.96, 6.721, 2.596], [9.391, 1.833, 9.29], [10.433, 1.924, 4.549], [5.092, 9.412, 2.577], [0.167, 5.74, 2.111], [5.585, 5.043, 7.586], [9.701, 3.919, 0.687], [10.465, 9.036, 4.847], [3.465, 6.928, 8.532], [7.485, 7.046, 6.126], [5.196, 3.385, 4.686], [1.0, 10.678, 6.311]], "Hf": [[3.25, 2.908, 8.577], [6.607, 6.846, 10.53], [3.628, 10.564, 7.926], [6.872, 3.427, 0.061], [10.365, 5.527, 5.047], [0.413, 3.149, 7.059], [3.993, 4.917, 10.922], [4.293, 1.273, 0.527], [0.55, 9.954, 9.857], [7.119, 1.73, 3.109], [8.367, 4.881, 8.321], [4.144, 8.877, 10.848], [9.743, 7.147, 10.324], [7.052, 10.8, 10.146], [1.278, 2.228, 10.842], [4.712, 7.831, 5.433], [8.038, 9.168, 2.026], [2.83, 5.097, 5.622], [0.5, 7.04, 7.663], [1.975, 3.44, 2.896]], "O": [[6.419, 3.649, 3.492], [7.475, 10.421, 8.204], [10.267, 5.816, 8.658], [6.254, 1.651, 1.133], [6.541, 7.269, 4.667], [4.403, 6.827, 10.297], [0.975, 1.901, 3.59], [3.967, 5.018, 8.458], [10.225, 2.536, 10.653], [5.164, 9.493, 6.836], [7.991, 8.505, 6.904], [6.001, 5.178, 0.86], [9.73, 5.769, 3.224], [6.385, 5.114, 9.292], [1.257, 7.041, 2.362], [5.991, 6.877, 7.209], [2.391, 3.944, 10.264], [2.938, 1.24, 9.908], [1.042, 9.929, 4.606], [9.473, 3.054, 7.997], [3.693, 8.122, 1.848], [0.384, 3.88, 1.697], [2.48, 3.343, 6.749], [6.066, 8.543, 1.313], [7.608, 1.792, 9.679], [4.858, 4.615, 5.946], [4.421, 9.28, 4.186], [10.306, 5.659, 0.552], [5.037, 10.729, 10.219], [8.372, 10.39, 0.574], [6.346, 8.69, 9.644], [6.714, 10.434, 2.928], [8.843, 1.451, 3.995], [0.884, 5.243, 6.632], [2.777, 2.219, 1.479], [10.611, 8.686, 0.258], [8.523, 4.33, 10.267], [8.677, 5.785, 6.244], [6.935, 3.921, 7.242], [3.206, 6.911, 6.7], [4.562, 1.508, 7.888], [10.855, 7.465, 5.618], [0.265, 1.393, 6.109], [1.499, 10.057, 8.017], [0.665, 0.403, 0.361], [10.247, 8.494, 8.619], [1.803, 6.925, 9.056], [3.506, 3.38, 4.202], [5.717, 1.649, 4.711], [3.153, 5.129, 1.78], [3.649, 6.511, 4.219], [9.486, 8.981, 3.388], [2.777, 0.155, 6.277], [8.246, 3.348, 1.624], [8.09, 6.848, 9.185], [1.153, 2.365, 8.735], [1.349, 4.996, 4.111], [10.209, 3.54, 5.289], [4.085, 10.674, 1.81], [9.841, 0.157, 8.915], [2.305, 9.41, 10.742], [4.846, 3.099, 10.425], [3.842, 8.674, 8.785], [8.193, 7.321, 0.853], [10.132, 10.006, 6.306]], "Sr": [[6.82, 1.556, 6.909], [3.347, 0.636, 4.154], [7.332, 5.676, 2.87], [1.198, 9.469, 2.085]]}}, "structure_relaxed_by_dft": {"cubic_cell_side_angstrom": 10.897, "positions_angstrom": {"Al": [[6.445, 8.81, 7.856], [9.14, 9.687, 7.712], [2.95, 6.708, 2.6], [9.368, 1.82, 9.242], [10.398, 1.904, 4.543], [5.106, 9.386, 2.589], [0.186, 5.717, 2.108], [5.565, 5.028, 7.556], [9.663, 3.908, 0.692], [10.465, 9.016, 4.83], [3.437, 6.901, 8.537], [7.451, 7.047, 6.102], [5.185, 3.381, 4.674], [1.007, 10.644, 6.32]], "Hf": [[3.238, 2.9, 8.542], [6.6, 6.804, 10.501], [3.617, 10.546, 7.975], [6.847, 3.403, 0.034], [10.318, 5.515, 5.024], [0.41, 3.144, 7.032], [3.975, 4.899, 0.006], [4.257, 1.258, 0.499], [0.545, 9.901, 9.831], [7.107, 1.721, 3.068], [8.351, 4.868, 8.279], [4.149, 8.844, 10.835], [9.728, 7.101, 10.277], [7.006, 10.796, 10.142], [1.246, 2.232, 10.809], [4.679, 7.823, 5.444], [8.048, 9.127, 1.998], [2.801, 5.09, 5.597], [0.539, 7.044, 7.626], [1.972, 3.415, 2.89]], "O": [[6.384, 3.633, 3.451], [7.457, 10.394, 8.214], [10.241, 5.808, 8.601], [6.246, 1.58, 1.065], [6.502, 7.275, 4.647], [4.399, 6.797, 10.278], [0.979, 1.874, 3.592], [3.948, 5.012, 8.437], [10.17, 2.536, 10.61], [5.137, 9.491, 6.84], [7.953, 8.497, 6.891], [5.97, 5.148, 0.852], [9.69, 5.738, 3.193], [6.362, 5.074, 9.25], [1.254, 7.04, 2.36], [5.954, 6.872, 7.183], [2.385, 3.919, 10.235], [2.905, 1.215, 9.84], [1.093, 9.894, 4.623], [9.444, 3.065, 7.976], [3.716, 8.089, 1.858], [0.375, 3.834, 1.691], [2.467, 3.34, 6.717], [6.08, 8.51, 1.325], [7.589, 1.805, 9.62], [4.833, 4.624, 5.924], [4.416, 9.271, 4.192], [10.322, 5.626, 0.537], [4.983, 10.7, 10.13], [8.369, 10.357, 0.548], [6.325, 8.666, 9.653], [6.723, 10.404, 2.909], [8.808, 1.443, 3.985], [0.866, 5.231, 6.601], [2.761, 2.206, 1.46], [10.593, 8.64, 0.266], [8.486, 4.37, 10.263], [8.637, 5.783, 6.213], [6.922, 3.918, 7.177], [3.138, 6.903, 6.704], [4.588, 1.536, 7.887], [10.838, 7.444, 5.588], [0.242, 1.379, 6.11], [1.503, 9.923, 7.978], [0.646, 0.403, 0.353], [10.204, 8.465, 8.598], [1.78, 6.901, 9.085], [3.495, 3.378, 4.198], [5.705, 1.647, 4.685], [3.131, 5.111, 1.794], [3.629, 6.507, 4.222], [9.5, 8.967, 3.362], [2.755, 0.256, 6.346], [8.205, 3.29, 1.609], [8.058, 6.836, 9.138], [1.133, 2.362, 8.708], [1.327, 4.988, 4.077], [10.175, 3.526, 5.264], [4.104, 10.634, 1.794], [9.844, 0.161, 8.863], [2.317, 9.41, 10.712], [4.821, 3.078, 10.392], [3.844, 8.63, 8.771], [8.189, 7.272, 0.855], [10.109, 9.97, 6.284]], "Sr": [[6.818, 1.539, 6.872], [3.339, 0.624, 4.193], [7.282, 5.669, 2.86], [1.2, 9.472, 2.082]]}}, "run_times": ["melt and quench on the learned potential PET-MAD-S 1.6 (with VASP's single points, to correct its pressure), 6 runs (97 to 103 atoms): 6,100 to 6,640 s each on 4 vCPUs (AMD EPYC).", "r²SCAN+rVV10 relaxation in VASP, 6 runs (97 to 103 atoms): 295 to 788 s each on 16 vCPUs (AMD EPYC, Intel Xeon).", "r²SCAN response to a field in VASP, 4 runs (98 to 103 atoms): 686 to 1,016 s each on 16 vCPUs (AMD EPYC, Intel Xeon).", "r²SCAN+rVV10 force constants in VASP, 4 runs (98 to 103 atoms): 465 to 1,024 s each on 16 vCPUs (AMD EPYC, Intel Xeon).", "r²SCAN+rVV10 elastic constants in VASP, 6 runs (97 to 103 atoms): 842 to 1,842 s each on 16 vCPUs (AMD EPYC, Intel Xeon).", "HSE06 levels in VASP, 4 runs (98 to 103 atoms): 140 to 196 s each on 16 vCPUs (AMD EPYC, Intel Xeon).", "r²SCAN optical spectrum in VASP, 4 runs (98 to 103 atoms): 536 to 745 s each on 16 vCPUs (Intel Xeon)."]}